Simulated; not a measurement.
{"formula": "Gd5CuBi3", "space_group": "P6_3/mcm", "property": "orbital make-up of the electronic states", "method": {"name": "r²SCAN+rVV10, with Löwdin's projections of the states", "program": "our DFT code", "known_error": "In our tests on 61 crystals, our DFT code and VASP agreed within 0.05 eV on a centre and 1 point on a share nine times in ten, but another choice of orbitals often changes a share by 10 to 60% of itself, and typically moves a centre by 0.1 eV, or by 0.3 for an early metal's d and 0.7 for a metal's p."}, "notes": ["Our DFT code projects the states on free atoms' orbitals, made orthogonal by Löwdin's method, and our own script averages over energy, so counts and shares are approximate.", "A shell's centre is the mean energy of the middle 80% of its filled states, over all its element's atoms, and its marks are the means around their 10% and 90% points. Its count includes its share of the bonds, so a formally empty shell has one too.", "r²SCAN puts Gd's filled 4f states about 3 eV too high, and its empty ones too low.", "Energies are from the Fermi level, and states are counted down to −12 eV, or −17 for Gd 5d, Bi 6s and Bi 6p. A shell may have gaps between its marks, so its centre is a mean and needn't be a level. Weight in a distant band can pull a mark far out, and the centre too.", "Densities of states are of both spins, and are converged to about 5%, except beside narrow peaks and in dips. Those at the Fermi level are averaged over about 0.1 eV, so beside a steep edge they take in its tail.", "The rest of the states lies in shells that aren't named, such as most elements' outer s, or in no orbital, as between the atoms. Most metals' empty p shells aren't projected on, so their neighbours' counts and shares take in part of that weight.", "The d shell of Gd is wide enough to take in part of the neighbours' states, so its weight in the filled states and at the Fermi level can be too high.", "These states are calculated without spin–orbit coupling, which would split Bi 6p and Gd 4f."], "caution": "The crystal's structure or ground state is in some doubt; see the notes after the results.", "structure": {"cell": {"a": 9.345, "c": 6.464}, "sites": [["Gd", "4d", "1/3", "2/3", 0], ["Gd", "6g", 0.2567, 0, 0.25], ["Cu", "2b", 0, 0, 0], ["Bi", "6g", 0.6138, 0, 0.25]], "relaxed_in": "r²SCAN+rVV10", "starting_structure": "a calculated one from the Materials Project"}, "values": {"filled_shells": {"Gd 5d": {"electrons_per_atom": 2.3, "centre_eV": -2.15, "lower_mark_eV": null, "upper_mark_eV": -0.4}, "Gd 4f": {"electrons_per_atom": 7.0, "centre_eV": -5.82, "lower_mark_eV": -5.9, "upper_mark_eV": -5.8}, "Cu 3d": {"electrons_per_atom": 9.7, "centre_eV": -3.19, "lower_mark_eV": -3.6, "upper_mark_eV": -2.6}, "Bi 6s": {"electrons_per_atom": 1.6, "centre_eV": -11.31, "lower_mark_eV": -11.7, "upper_mark_eV": -10.0}, "Bi 6p": {"electrons_per_atom": 3.6, "centre_eV": -2.88, "lower_mark_eV": -4.4, "upper_mark_eV": -1.6}}, "states_at_the_fermi_level_per_eV_per_atom": 0.36, "mean_states_per_eV_per_atom_in_ranges_from_the_fermi_level": {"−1.5 to 0 eV": 0.42, "−0.3 to 0 eV": 0.39, "0 to 0.3 eV": 0.39, "0 to 1.5 eV": 2.75}, "shares_at_the_fermi_level_percent": {"Gd 5d": 74, "Bi 6p": 6, "Bi 6s": 2, "Cu 3d": 2, "Gd 4f": 2, "the rest": 14}, "states_at_the_fermi_level_per_eV_per_atom_of_its_element": {"Gd 5d": 0.48, "Gd 4f": 0.011, "Cu 3d": 0.058, "Bi 6s": 0.02, "Bi 6p": 0.069}}, "ground_state": {"method": "r²SCAN+rVV10", "program": "our DFT code", "energy_above_hull_meV_per_atom": 0, "magnetic_order": "ferromagnetic"}, "notes_on_the_results": {"notes": ["Part of Gd 5d lies far down, among the s bands, which pull its lower mark down to −6.3 eV, so that isn't given as a value.", "Within 1.5 eV of the Fermi level the density of states, per eV and atom and averaged over about 0.1 eV, is highest (11.57) at +1.40 eV. Within 1.5 eV of the Fermi level it is lowest (0.35) at −1.00 eV.", "The remaining notes are on the crystal's structure and ground state.", "r²SCAN+rVV10 can choose the wrong magnetic order in a metal."]}, "run_times": {"this_property": ["Our DFT code, r²SCAN+rVV10 single point with density of states (18 atoms, 150 k-points, 640-point k-mesh for the density of states, spin-polarised): 2.5 min on 16 vCPUs (AMD EPYC)."]}}